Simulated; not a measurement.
{"material": "Fm-3m Pd(100) on P4₂/n Zr₃Ge(100)", "family": "joints between two conductors", "design": {"substrate": "Zr3Ge", "film": "Pd", "fit": 1}, "method": "One abrupt interface between two stoichiometric slabs in vacuum, at 0 K, with the film strained to the substrate. Indices are on the axes of each space group's standard setting. Each crystal was relaxed beforehand in r²SCAN+rVV10 in VASP. The learned potential PET-MAD ranked its faces and endings, and with D3 chose the arrangement, and but for magnetic metals and some other magnets set the film's thinning and inner displacements and each slab's far face, which DFT holds as they are. r²SCAN+rVV10 in our DFT code (PAW, 480 eV, dipole correction) relaxed up to 6 Å on each side of the interface, and the same atoms of each slab alone, for up to three pairs of endings. The values are those of the pair with the highest work of separation less the cost of its two cuts, which is the potential's less what the bare slabs gain in DFT.", "check_against_measurements": {"summary": "The works were compared with published values for 30 pairs. The 6 pairs of solid elements, whose values rest on estimated surface energies, were 0.27 J/m² off (root mean square), but the 24 of a metal on a carbide, nitride or boride, mostly measured as liquid drops and then raised by 28% (the median by which the solid metals' calculated surface energies exceed their liquids' measured surface tensions), were 1.3 J/m² too high on average, and their differences hardly beat predicting none (1.15 against 1.26 J/m²). The work functions of 41 faces, nearly all of elements, were 0.31 eV off, and 0.11 eV too low on average. Works between other compounds, and the distance, are unchecked. About a fifth of the library was added after this comparison: most of its magnets, ordered alloys and semimetals, every crystal of over 24 atoms, and those with Pr, Nd or a noble gas.", "properties": {"work of separation": {"bar": "missed, with an error in a change of 1.18 J/m², against a bar of 0.45 and 1.44 for predicting no change", "least_change_taken_as_resolved": "1.45 J/m²"}, "contact potential": {"bar": "missed, with an error in a change of 0.41 eV, against a bar of 0.30 and 0.82 for predicting no change", "least_change_taken_as_resolved": "0.45 eV"}}}, "warnings": ["Only those faces of Zr₃Ge that have small cells were tried, so it may have one of lower energy.", "Nothing tests how far the two crystals would react in time, or whether this interface could be grown. Other faces, endings or oxygen contents can give very different values."], "substrate": {"formula": "Zr3Ge", "space_group": "P4_2/n", "lattice_lengths_A": [11.079, 11.079, 5.46], "face": "(100)", "cells_in_the_ending": 1, "outer_planes_before_relaxing": "Zr₂, Zr at 0.6 Å, ZrGe at 1.2 Å, Zr at 1.5 Å", "on_the_relaxed_bare_face": "each element's outermost atom lies at a depth of 0.0 Å for Zr and 1.0 Å for Ge", "bare_work_function_eV": 3.45}, "film": {"formula": "Pd", "space_group": "Fm-3m", "lattice_lengths_A": [3.897, 3.897, 3.897], "face": "(100)", "cells_in_the_ending": 1, "outer_planes_before_relaxing": "Pd, Pd at 1.9 Å", "note": "The lattice lengths are the unstrained crystal's, and the bare levels the strained film's.", "bare_work_function_eV": 5.18}, "fit": "8 cells of Pd(100) on 1 of Zr₃Ge(100), with [011] along [001], in 60.5 Å² and 96 atoms; the film is strained by +0.5% and −0.9% in the plane and +0.5% along its normal", "values": {"work_of_separation_J_per_m2": 4.69, "shortest_distance_across_A": 2.44, "contact_potential_eV": 1.73}, "standard_errors": {"work_of_separation_J_per_m2": 0.04, "contact_potential_eV": 0.18, "shortest_distance_across_A": 0.01}, "definitions": {"work_of_separation_J_per_m2": "The energy to part the interface into two relaxed slabs, with the film still strained.", "shortest_distance_across_A": "The shortest distance between an atom of the substrate and one of the film.", "contact_potential_eV": "The film's work function less the substrate's, on the bare faces that join.", "standard_errors": "Rough allowances for tied endings, a field in a slab, charge in r²SCAN's bands or a semimetal's gap on the k-mesh. They aren't statistical, and leave out the method's own error."}, "search": ["the learned potential PET-MAD, with D3's dispersion, relaxed 30 placings of 3 pairs of endings, and has a work of separation of 4.76 J/m² for this one", "Zr₃Ge ends, before relaxing and in one cell of its face, in Zr₂, Zr at 0.6 Å, ZrGe at 1.2 Å, Zr at 1.5 Å"], "other_endings": ["in the same DFT with Zr₃Ge ending in ZrGe, ZrGe at 0.8 Å, Zr₂ at 1.5 Å, Zr at 2.0 Å, which ranks 0.05 J/m² behind: contact potential +1.37 eV and work of separation 4.64 J/m², with a bare work function of 3.81 eV for Zr₃Ge and Pd–Ge nearest across (its joined cell's furthest atom, of Pd, moved 1.54 Å; less sure, for a rearranged joined cell)", "in the same DFT with Zr₃Ge ending in ZrGe, Zr₂ at 0.7 Å, Zr at 1.3 Å, ZrGe at 1.8 Å, which ranks 0.05 J/m² behind: contact potential +1.60 eV and work of separation 4.61 J/m², with a bare work function of 3.58 eV for Zr₃Ge and Pd–Zr nearest across (its joined cell's furthest atom, of Pd, moved 1.17 Å)", "another pair of endings ties with the first, in this ranking or in the potential's alone, so its values could have come first"], "bonding": "shortest distance across 2.44 Å (Pd–Zr, the film's atom first); contacts within 1.17 times their covalent radii and 0.7 Å of both atoms' shortest: Pd–Zr 29.8 per nm² at 2.44–3.24 Å, Pd–Ge 3.3 per nm² at 2.56–2.75 Å", "structure": {"cell_A": [[5.46, 0.0, 0.0], [0.0, 11.079, 0.0], [0.0, 0.0, 40.32]], "symbols": "Ge Zr Zr Ge Zr Zr Zr Zr Ge Zr Zr Ge Zr Zr Zr Zr Ge Zr Zr Ge Zr Zr Zr Zr Ge Zr Zr Ge Zr Zr Zr Zr Ge Zr Zr Ge Zr Zr Zr Zr Ge Zr Zr Ge Zr Zr Zr Zr Pd Pd Pd Pd Pd Pd Pd Pd Pd Pd Pd Pd Pd Pd Pd Pd Pd Pd Pd Pd Pd Pd Pd Pd Pd Pd Pd Pd Pd Pd Pd Pd Pd Pd Pd Pd Pd Pd Pd Pd Pd Pd Pd Pd Pd Pd Pd Pd", "substrate_atoms": 48, "positions_from_the_learned_potential_A": [[1.36, 7.91, 6.71], [4.04, 7.18, 6.84], [4.01, 4.0, 7.34], [1.19, 3.24, 7.4], [2.56, 9.99, 8.03], [5.39, 0.95, 8.31], [1.45, 5.77, 8.42], [5.38, 8.69, 9.04], [4.24, 5.98, 9.25], [2.7, 2.03, 9.36], [0.01, 3.51, 10.14], [3.91, 10.66, 10.29], [2.72, 7.94, 10.47], [1.23, 10.8, 10.97], [2.87, 4.63, 11.34], [0.16, 6.7, 11.62], [1.57, 2.27, 12.07], [4.25, 1.55, 12.23], [4.25, 9.53, 12.82], [1.57, 8.81, 12.99], [0.18, 4.36, 13.44], [2.91, 6.45, 13.71], [1.21, 0.3, 14.08], [2.77, 3.15, 14.53], [3.89, 0.46, 14.8], [0.04, 7.54, 14.92], [2.69, 9.08, 15.68], [4.3, 5.08, 15.8], [5.42, 2.39, 16.07], [1.52, 5.24, 16.52], [5.28, 10.17, 16.89], [2.55, 1.18, 17.16], [1.16, 7.82, 17.55], [3.92, 7.07, 17.65], [3.93, 3.93, 18.44], [1.19, 3.23, 18.65], [2.44, 9.94, 19.0], [5.17, 0.98, 19.26], [1.54, 5.9, 19.53], [5.24, 8.84, 19.78], [4.34, 6.05, 20.16], [2.66, 2.11, 20.95], [0.02, 3.5, 21.37], [3.68, 10.71, 21.37], [2.91, 8.05, 21.58], [0.9, 10.6, 21.96], [2.85, 5.0, 22.2], [0.26, 7.15, 22.26], [2.99, 7.68, 33.61], [1.62, 9.06, 31.69], [2.99, 7.68, 29.75], [1.62, 9.12, 27.8], [2.98, 7.76, 25.94], [1.71, 8.99, 23.89], [2.99, 4.91, 33.61], [1.62, 6.3, 31.69], [2.99, 4.91, 29.75], [1.6, 6.3, 27.8], [2.96, 4.8, 25.95], [1.61, 6.23, 24.17], [2.99, 2.14, 33.61], [1.62, 3.53, 31.69], [2.99, 2.14, 29.75], [1.61, 3.48, 27.83], [3.04, 2.13, 25.83], [1.46, 3.46, 23.71], [2.99, 10.45, 33.61], [1.62, 0.76, 31.69], [2.99, 10.45, 29.75], [1.65, 0.75, 27.77], [3.08, 10.49, 25.76], [1.86, 0.86, 23.78], [0.26, 7.68, 33.61], [4.36, 9.06, 31.69], [0.26, 7.68, 29.75], [4.36, 9.12, 27.81], [0.22, 7.8, 25.88], [4.4, 9.2, 23.63], [0.26, 4.91, 33.61], [4.36, 6.3, 31.69], [0.26, 4.91, 29.75], [4.35, 6.3, 27.81], [0.21, 4.82, 25.91], [4.25, 6.32, 24.1], [0.26, 2.14, 33.61], [4.36, 3.53, 31.69], [0.26, 2.14, 29.75], [4.36, 3.49, 27.83], [0.28, 2.1, 25.78], [4.27, 3.54, 23.8], [0.26, 10.45, 33.61], [4.36, 0.76, 31.69], [0.26, 10.45, 29.75], [4.39, 0.75, 27.78], [0.31, 10.52, 25.71], [4.52, 0.91, 23.46]], "relaxed_positions_A": [[1.36, 7.91, 6.71], [4.04, 7.18, 6.84], [4.01, 4.0, 7.34], [1.19, 3.24, 7.4], [2.56, 9.99, 8.03], [5.39, 0.95, 8.31], [1.45, 5.77, 8.42], [5.38, 8.69, 9.04], [4.24, 5.98, 9.25], [2.7, 2.03, 9.36], [0.01, 3.51, 10.14], [3.91, 10.66, 10.29], [2.72, 7.94, 10.47], [1.23, 10.8, 10.97], [2.87, 4.63, 11.34], [0.16, 6.7, 11.62], [1.57, 2.27, 12.07], [4.25, 1.55, 12.23], [4.25, 9.53, 12.82], [1.57, 8.81, 12.99], [0.18, 4.36, 13.44], [2.91, 6.45, 13.71], [1.21, 0.3, 14.08], [2.77, 3.15, 14.53], [3.89, 0.46, 14.8], [0.04, 7.54, 14.92], [2.69, 9.08, 15.68], [4.3, 5.08, 15.8], [5.42, 2.39, 16.07], [1.52, 5.24, 16.52], [5.28, 10.17, 16.89], [2.55, 1.18, 17.16], [1.16, 7.81, 17.56], [3.92, 7.09, 17.66], [3.93, 3.93, 18.42], [1.19, 3.24, 18.65], [2.48, 9.9, 18.98], [5.17, 0.98, 19.25], [1.49, 5.88, 19.55], [5.26, 8.85, 19.83], [4.29, 6.05, 20.16], [2.65, 2.14, 20.95], [-0.03, 3.43, 21.38], [3.7, 10.71, 21.36], [2.85, 8.07, 21.56], [0.92, 10.63, 21.97], [2.82, 5.0, 22.24], [0.21, 7.09, 22.29], [2.98, 7.69, 33.67], [1.62, 9.07, 31.74], [2.98, 7.69, 29.8], [1.61, 9.13, 27.86], [2.97, 7.78, 25.99], [1.7, 9.0, 23.89], [2.98, 4.92, 33.67], [1.62, 6.3, 31.74], [2.98, 4.92, 29.8], [1.59, 6.31, 27.85], [2.94, 4.82, 26.0], [1.58, 6.24, 24.19], [2.98, 2.15, 33.67], [1.62, 3.53, 31.74], [2.98, 2.15, 29.8], [1.6, 3.48, 27.88], [3.05, 2.13, 25.85], [1.47, 3.41, 23.72], [2.98, 10.46, 33.67], [1.62, 0.76, 31.74], [2.98, 10.46, 29.8], [1.65, 0.75, 27.82], [3.09, 10.49, 25.8], [1.89, 0.83, 23.8], [0.25, 7.69, 33.67], [4.35, 9.07, 31.74], [0.25, 7.69, 29.8], [4.35, 9.13, 27.87], [0.21, 7.81, 25.93], [4.4, 9.25, 23.57], [0.25, 4.92, 33.67], [4.35, 6.3, 31.74], [0.25, 4.92, 29.8], [4.33, 6.31, 27.86], [0.2, 4.82, 25.95], [4.21, 6.36, 24.14], [0.25, 2.15, 33.67], [4.35, 3.53, 31.74], [0.25, 2.15, 29.8], [4.35, 3.49, 27.89], [0.28, 2.1, 25.8], [4.28, 3.61, 23.86], [0.25, 10.46, 33.67], [4.35, 0.76, 31.74], [0.25, 10.46, 29.8], [4.38, 0.76, 27.84], [0.3, 10.52, 25.75], [4.55, 1.03, 23.33]], "largest_force_eV_per_A": 0.024}, "run_times": ["structure search with the learned potential PET-MAD and D3 (96 atoms): 178 s on 16 vCPUs (Intel Xeon).", "r²SCAN+rVV10 relaxation of a slab in our DFT code, 7 runs (48 to 96 atoms): 56 to 531 s each on 16 vCPUs (AMD EPYC, Intel Xeon).", "r²SCAN+rVV10 single point of a slab in our DFT code, 7 runs (48 to 96 atoms): 61 to 489 s each on 16 vCPUs (AMD EPYC, Intel Xeon)."]}